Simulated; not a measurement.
{"formula": "NbCl4", "space_group": "C2/m", "property": "band gap", "method": {"name": "HSE06, without phonons or spin–orbit coupling, but for the values that name the coupling", "program": "dft", "known_error": "We have no test on such crystals, and in our tests on other compounds of early transition metals HSE06 was usually wider than the measured gap, mostly an edge of absorption, by 0.4 to 1.0 eV."}, "notes": ["HSE06's band edges were sought on its k-mesh, at points where the ground state's bands lie at or near their edges, and where its own levels pointed to a narrower gap. So a place that symmetry doesn't fix is usually taken from those bands, and is only rough.", "Coordinates of k are in the reciprocal axes of the conventional cell."], "structure": {"cell": {"a": 11.724, "b": 6.801, "c": 8.185, "beta": 131.88}, "sites": [["Nb", "4g", 0, 0.2194, 0], ["Cl", "4i", 0.2175, 0, 0.1807], ["Cl", "4i", 0.3099, 0, 0.8416], ["Cl", "8j", 0.0308, 0.2448, 0.3087]], "relaxed_in": "r²SCAN+rVV10", "starting_structure": "a measured one from the Crystallography Open Database"}, "values": {"band_gap_eV": 2.02, "gap_type": "indirect, but nearly direct", "valence_top_at": "near k = (0.5, 0.17, −0.67)", "conduction_bottom_at": "Γ", "least_direct_gap_eV": 2.05, "least_direct_gap_at": "Γ", "band_gap_with_spin_orbit_eV": 2.01}, "ground_state": {"method": "r²SCAN+rVV10", "program": "dft", "energy_above_hull_meV_per_atom": 0, "band_gap_eV": 1.23, "magnetic_order": "none"}, "notes_on_the_results": {"notes": ["The gap with spin–orbit coupling is HSE06's, less the 0.01 eV that the coupling takes from the gap in r²SCAN on this structure."]}, "run_times": {"this_property": ["HSE06 single point with band energies (10 atoms, 4×4×4 k-mesh, bands at 1 k-point): 26 s on 16 vCPUs (AMD EPYC).", "r²SCAN single point, 2 runs (10 atoms): 8 s (45 k-points) and 16 s (180 k-points) on 4 vCPUs (AMD EPYC).", "r²SCAN single point with band energies, 2 runs (10 atoms, 45 k-points): 10 s (bands at 20 k-points) and 15 s (bands at 69 k-points) on 4 vCPUs (AMD EPYC).", "r²SCAN+SOC single point with band energies (10 atoms, 45 k-points, with a search for the band edges over many further k-points): 14 s on 16 vCPUs (AMD EPYC).", "Together these used 14 vCPU-minutes.", "Of these, the runs added for a study of the band edges with spin–orbit coupling (methods run: r²SCAN, r²SCAN+SOC) used 7.0 vCPU-minutes.", "A calculation may also rest on runs that weren't added for it."]}}